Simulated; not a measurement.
{"formula": "Nb2Se2ICl", "space_group": "Imm2", "property": "relaxed structure and formation energy", "method": {"name": "r²SCAN+rVV10", "program": "dft", "known_error": "On compounds with a large volume per atom in our tests, it missed measured formation enthalpies by 0.06 eV per atom and volumes by 1.7% on average. Its competing phases and elements may have used any of our builds. Put on one zero, their energies agreed within 0.13 meV per atom in nine of ten, but about one magnetic run in fifty ended in another state."}, "notes": ["The values with spin–orbit coupling rest on a further run, with no atom moved. All the others leave it out.", "The hull is built from a list of measured and predicted phases of these elements, in the same method. Most of those were relaxed by a learned potential and then loosely by DFT, which in a few left the potential's cell as it was.", "In our tests the cohesive energies of 22 transition metals missed by 0.4 eV per atom on average, and a compound carries its elements' errors in proportion.", "A label such as Nb1 counts that element's sites, in the structure's order.", "The formation energy is relative to bcc Nb, trigonal Se, solid I₂ and Cl₂ molecules.", "Our list of phases has no other structure of this formula, so none was compared."], "caution": "Some of these results are doubtful; see the notes after them.", "structure": {"cell": {"a": 7.565, "b": 7.461, "c": 10.286}, "sites": [["Nb", "4c", 0.2215, 0, 0], ["Nb", "4d", 0, 0.186, 0.1947], ["Se", "4c", 0.2766, 0, 0.2399], ["Se", "4d", 0, 0.2441, 0.953], ["I", "4c", 0.2536, 0, 0.7087], ["Cl", "4d", 0, 0.2781, 0.4606]], "relaxed_in": "r²SCAN+rVV10", "before_relaxation": {"source": "a calculated one, made by putting other elements into a structure from the Materials Project or the Crystallography Open Database and relaxing it with the learned potential PET-OMat", "space_group": "Imm2", "cell": {"a": 7.576, "b": 7.599, "c": 10.551}, "sites": [["Nb", "4c", 0.2141, 0, 0], ["Nb", "4d", 0, 0.1924, 0.1971], ["Se", "4c", 0.2714, 0, 0.2371], ["Se", "4d", 0, 0.2524, 0.96], ["I", "4c", 0.2537, 0, 0.7162], ["Cl", "4d", 0, 0.2813, 0.4625]]}}, "values": {"formation_energy_eV_per_atom": -1.097, "energy_above_hull_meV_per_atom": 33, "cohesive_energy_eV_per_atom": 4.72, "band_gap_eV": 0.26, "gap_is_direct": true, "least_direct_gap_eV": 0.26, "density_g_per_cm3": 5.79, "volume_Å3_per_atom": 24.19, "magnetic_order": "none", "kind_of_order_is_decided_in_this_method": false, "list_of_orders": [{"order": "spins opposed in none of the Nb1–Nb1 pairs at 4.30 Å and all of the Nb1–Nb2 pairs at 4.43 Å (0.3 μB on Nb)", "energy_meV_per_magnetic_atom": -3.8}, {"order": "spins opposed in all of the Nb1–Nb1 pairs at 4.30 Å and half of the Nb1–Nb2 pairs at 4.43 Å (0.3 μB on Nb)", "energy_meV_per_magnetic_atom": -2.3}, {"order": "parallel spins (0.3 μB on Nb)", "energy_meV_per_magnetic_atom": 0}], "formation_energy_with_spin_orbit_eV_per_atom": -1.092, "band_gap_with_spin_orbit_eV": 0.26, "least_direct_gap_with_spin_orbit_eV": 0.26, "dimensions_of_bonding": 3, "is_polar": true, "nearest_neighbours_Å": {"Nb–Se": 2.5, "Nb–Cl": 2.71, "Nb–I": 3.0}, "neighbours": {"Nb1": "3 Se (1 at 2.50 and 2 at 2.52 Å), 2 Cl at 2.71 Å, 2 Nb at 2.96 Å and 1 I at 3.01 Å [NbSe₃Cl₂I octahedron, angles 75 to 107°]", "Nb2": "3 Se (1 at 2.52 and 2 at 2.55 Å), 3 Nb (1 at 2.78 and 2 at 2.96 Å), 1 Cl at 2.82 Å and 2 I at 3.00 Å [NbSe₃ClI₂ octahedron, uneven bonds, angles 76 to 110°]", "Se1": "3 Nb (1 at 2.50 and 2 at 2.55 Å)", "Se2": "3 Nb at 2.52 Å", "I": "3 Nb (2 at 3.00 and 1 at 3.01 Å)", "Cl": "3 Nb (2 at 2.71 and 1 at 2.82 Å)"}, "lowest_mixture_of_other_formulas": [{"formula": "NbSeI", "space_group": "R3m", "share_of_atoms": 0.5, "formation_energy_eV_per_atom": -0.913, "structure_is_from": "the Materials Project"}, {"formula": "Nb3SeCl7", "space_group": "P-3m1", "share_of_atoms": 0.262, "formation_energy_eV_per_atom": -1.62, "structure_is_by_analogy": true}, {"formula": "Nb5Se8", "space_group": "P6_3/mmc", "share_of_atoms": 0.155, "formation_energy_eV_per_atom": -1.054, "structure_is_by_analogy": true}, {"formula": "Nb3Se4", "space_group": "P6_3/m", "share_of_atoms": 0.083, "formation_energy_eV_per_atom": -1.03, "structure_is_from": "the Materials Project"}], "energy_above_that_mixture_meV_per_atom": 33}, "notes_on_the_results": {"notes": ["DFT reaches this structure both by itself and after a learned potential has taken the relaxation's first steps. No distortion of lower symmetry was looked for, except any that an order of spins or orbitals brings, so the crystal may be unstable against one.", "With a gap as narrow as this crystal's, r²SCAN+rVV10 can put the wrong valley lowest, as it does in Ge.", "Through its 3 Se, 1 I and 2 Cl, Nb1 shares edges with 6 Nb. Through its 3 Se, 2 I and 1 Cl, Nb2 shares edges with 6 Nb.", "A rougher run with a net moment of 2 μB held in the primitive cell lay 12.0 meV per atom lower, so a state with moments probably lies lower. In the run that had moments, the largest on an atom was 0.41 μB.", "This is the lowest state found from 13 collinear starts. The list's distances and energies, per Nb, are from rougher runs with fewer k-points, on the structure relaxed from parallel spins. With the two compared states relaxed and with the full k-points, this state lies 46 meV per Nb below parallel spins. The list leaves out the state without moments, which lies at +36.", "The band gap is direct, at the zone-boundary point k = (0, 0, 1). Here k is in the reciprocal axes of the conventional cell.", "Spin–orbit coupling changes the gap by at most a third, and on average narrows the direct gaps by under a third of the least one, so the bands are taken not to be inverted by it.", "In r²SCAN+rVV10, a gap as narrow as this crystal's is often half the real one, or less."]}, "run_times": {"relaxation_and_ground_state": ["The learned potential PET-MAD, first guess at the structure, which DFT may not use (12 atoms): 11 s on 4 vCPUs (Intel Xeon).", "r²SCAN+rVV10 single point, 18 runs (12 atoms): from 15 s (48 k-points, light settings) to 37 s (48 k-points, spin-polarised, light settings) on 4 vCPUs (Intel Xeon), summing to 8.1 min.", "r²SCAN+rVV10 single point, 18 runs (spin-polarised): from 15 s (24 atoms, 24 k-points, light settings) to 60 s (24 atoms, 64 k-points) on 16 vCPUs, summing to 7.8 min.", "r²SCAN+rVV10 relaxation, 4 runs (12 atoms): from 13 s (4×4×4 k-mesh, 5 steps) to 39 s (4×4×4 k-mesh, spin-polarised, 7 steps) on 16 vCPUs (Intel Xeon), summing to 89 s.", "r²SCAN+rVV10 single point (12 atoms, 48 k-points, spin-polarised, light settings): 2.3 min on 4 vCPUs (Intel Xeon).", "r²SCAN+rVV10 single point with band energies (12 atoms, 72 k-points, bands at 91 k-points): 22 s on 16 vCPUs (Intel Xeon).", "r²SCAN+rVV10 single point with band energies (12 atoms, 72 k-points, bands at 4 k-points): 25 s on 4 vCPUs (Intel Xeon).", "r²SCAN+rVV10+SOC single point with band energies, 2 runs (12 atoms, 48 k-points): 24 s (with a search for the band edges over many further k-points) and 28 s (bands at 8 k-points) on 16 vCPUs (Intel Xeon).", "Together these used 3.5 vCPU-hours."]}}